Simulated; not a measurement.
{"formula": "TiSi2", "space_group": "Fddd", "property": "relaxed structure and ground state", "method": {"name": "HSEsol", "program": "dft", "in_general": "The crystal is relaxed with density functional theory in a plane-wave PAW code, using HSEsol, a hybrid of PBEsol with a quarter of exact exchange at short range, with spin. DFT starts from a learned potential's guess (PET-MAD or PET-OMat) where that lies near the starting structure, and from the starting structure too where the guess goes far. A few collinear magnetic orders are tried wherever a moment survives, and the relaxation keeps the starting symmetry unless such an order lowers it. All this is at 0 K, for perfectly ordered crystals, without zero-point energy, spin–orbit coupling, a Hubbard U or long-range dispersion forces. Here r²SCAN relaxes each crystal first and searches its magnetic orders. HSEsol then relaxes it again on a coarser k-mesh, and its energy is corrected to the usual mesh by the change that r²SCAN shows between the two. In HSE06, where we tested it, that leaves an error of about 2 meV per atom in an insulator, and up to 20 in a metal. Where both functionals give a crystal no moments and a gap of over 0.15 eV, and r²SCAN shows that the coarser mesh displaces its structure, that is corrected in the same way.", "caveats": ["HSEsol keeps HSE06's screening length, which HSE06's authors chose partly by its agreement with 13 solids' measured band gaps."]}, "notes": ["HSEsol began from r²SCAN's result, and ran on a coarser k-mesh. Its energy is corrected to the usual mesh by the change that r²SCAN shows between the two, which in a metal leaves it uncertain by 5 to 20 meV per atom."], "structure": {"origin_choice": 2, "cell": {"a": 4.746, "b": 8.166, "c": 8.429}, "sites": [["Ti", "8a", 0.125, 0.125, 0.125], ["Si", "16f", 0.125, 0.4605, 0.125]], "relaxed_in": "HSEsol", "starting_structure": "a measured one from the Crystallography Open Database", "before_relaxation": {"space_group": "Fddd", "origin_choice": 2, "cell": {"a": 4.8, "b": 8.268, "c": 8.552}, "sites": [["Ti", "8a", 0.125, 0.125, 0.125], ["Si", "16f", 0.125, 0.4617, 0.125]]}}, "values": {"volume_Å3_per_atom": 13.61, "density_g_per_cm3": 4.23, "formation_energy_eV_per_atom": -0.64, "band_gap_eV": 0.0, "magnetic_order": "none"}, "measured": ["Measured at an unlisted temperature: a = 4.800 Å, b = 8.268 Å and c = 8.552 Å (Materials Research Society Symposia Proceedings 646 N4.3.1, 2001; COD 1532210). The relaxed volume is 3.8% smaller. In the measured cell, the relaxed fractional coordinates put every atom within 0.01 Å of its measured place."], "notes_on_the_results": {"notes": ["Relaxed TiSi₂: space group Fddd, 6 atoms in the primitive cell, 13.61 Å³ per atom, 4.23 g/cm³", "Neighbours: Ti has 10 Si (4 at 2.52, 4 at 2.73 and 2 at 2.74 Å) and 4 Ti at 3.16 Å. Si has 5 Si (2 at 2.50, 1 at 2.69 and 2 at 2.75 Å) and 5 Ti (2 at 2.52, 2 at 2.73 and 1 at 2.74 Å).", "Formation energy: −0.640 eV per atom, from ω-Ti (space group P6/mmm, ferrimagnetic in the lowest state that our search found in HSEsol, unlike the real metal; HSEsol puts this form 27 meV per atom lower than hcp Ti) and Si (space group Fd-3m).", "Magnetism: no moments. No lower state with moments came from a search in r²SCAN, or from a start with high spins in HSEsol.", "r²SCAN had relaxed the crystal to 13.96 Å³ per atom.", "Band gap (HSEsol): none, so it is a metal."]}, "run_times": {"this_calculation": ["r²SCAN single point, 7 runs (6 atoms): from 7 s (135 k-points) to 19 s (1,080 k-points) on 4 vCPUs (Intel Xeon), summing to 80 s.", "r²SCAN relaxation (6 atoms, 8×8×8 k-mesh, 6 steps): 16 s on 4 vCPUs (Intel Xeon).", "r²SCAN relaxation (6 atoms, 1,080 k-points, 5 steps): 11 s on 16 vCPUs (Intel Xeon).", "HSEsol single point, 3 runs (6 atoms, 135 k-points): from 25 s to 47 s (spin-polarised) on 16 vCPUs, summing to 1.7 min.", "HSEsol relaxation (6 atoms, 135 k-points, 7 steps): 1.7 min on 16 vCPUs (AMD EPYC).", "Together these used 64 vCPU-minutes."]}}